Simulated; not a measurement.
{"formula": "NiSeO4", "space_group": "Pmn2_1", "property": "magnetic ordering temperature, exchange couplings and magnons", "method": {"name": "r²SCAN+U (U = 2.4 eV on Ni) fit to collinear orders' energies, with a classical Monte Carlo", "program": "The DFT code and UppASD 6.0.2", "known_error": "On oxides and fluorides with a U it was mostly too low, and came within a quarter of the measured ordering temperature for 7 of 9 in our first test but only 1 of 11 in a second, where it gave 0.1 to 2 times the measured one, and it was far too high for a ferromagnetic iodide."}, "notes": ["The couplings are from the energies of collinear orders, with the relaxed crystal held. 18 runs were made, in cells of up to 24 atoms. The k-meshes have 32 to 72 points.", "The Curie–Weiss temperature is much rougher than an ordering temperature, and can have the wrong sign where couplings compete.", "A coupling's neighbours are the number of such pairs that an atom of its first site has, on average.", "With the same couplings, quantum spins S would have mean-field and Curie–Weiss temperatures (S + 1)/S times as large as these classical ones.", "With a U the couplings and magnons may still be too strong. Classical spins order too low, which can hide that in the temperature.", "The remaining notes are on the crystal's structure and ground state.", "In our tests on oxides of divalent Mn or Ni, the gap in r²SCAN with a U was mostly too narrow, by up to 1.8 eV.", "r²SCAN+U can choose the wrong magnetic order, or give one to a crystal that really has none."], "caution": "Some of these results are doubtful; see the notes after them.", "structure": {"cell": {"a": 5.84, "b": 4.914, "c": 4.773}, "sites": [["Ni", "2a", 0, 0.0447, 0], ["Se", "2a", 0, 0.6516, 0.4249], ["O", "2a", 0, 0.3392, 0.319], ["O", "2a", 0, 0.685, 0.7644], ["O", "4b", 0.2183, 0.8251, 0.2802]], "relaxed_in": "r²SCAN+U (U = 2.4 eV on Ni)", "starting_structure": "a calculated one from the Alexandria database"}, "values": {"neel_temperature_K": 32, "mean_field_temperature_K": 51, "curie_weiss_temperature_K": -70, "model_keeps_the_order": true, "magnon_bandwidth_meV": 16, "fastest_magnon_speed_km_per_s": 8.2, "mean_spins_with_what_they_induce_μB": {"Ni": 2.0}, "chief_couplings": [{"pair": "Ni–Ni", "distance_Å": 3.8, "neighbours": 4, "spins": "opposed", "J_meV": -2.64}, {"pair": "Ni–Ni", "distance_Å": 4.77, "neighbours": 2, "spins": "parallel", "J_meV": 0.08}, {"pair": "Ni–Ni", "distance_Å": 4.91, "neighbours": 2, "spins": "opposed", "J_meV": 0.09}, {"pair": "Ni–Ni", "distance_Å": 5.85, "neighbours": 2, "spins": "parallel", "J_meV": -1.44}, {"pair": "Ni–Ni", "distance_Å": 5.85, "neighbours": 4, "spins": "parallel", "J_meV": 0.03}, {"pair": "Ni–Ni", "distance_Å": 6.85, "neighbours": 2, "spins": "opposed", "J_meV": -2.63}, {"pair": "Ni–Ni", "distance_Å": 7.54, "neighbours": 4, "spins": "parallel", "J_meV": 0.01}]}, "measured": ["Measured on NiSeO4 (phase not stated): Néel temperature 27 K.", "Measured on NiSeO4 (orthorhombic, Cmcm): Néel temperature 27 K."], "ground_state": {"method": "r²SCAN+U", "program": "dft", "energy_above_hull_meV_per_atom": 56, "magnetic_order": "antiferromagnetic"}, "notes_on_the_results": {"notes": ["They are fitted to E = −Σ J e·e over pairs of unit vectors, so a positive J favours parallel spins. There are 7 couplings, out to 7.5 Å, which take in those of longer bonds. The fit has no separate term for 2 bonds within that reach, the shortest at 6.55 Å, so their couplings are either missing or taken in by others. The fit misses the energies by 0.01 meV per spin, where those energies span 16 meV per spin.", "All of one atom's couplings add up to: Ni +13.1 meV. In such a sum each counts as positive where it favours this order. In the model, parallel spins lie 16 meV per spin above this order, with the structure held.", "Cooled in UppASD, the model ends in a spiral or canted state, 0.01 meV per spin below this order. That gain is only 0.2% of the cooled state's energy. In that state the Ni–Ni pairs at 3.80 Å that are opposed in this order have a mean cosine of −0.92, and the Ni–Ni pairs at 5.85 Å that are parallel in this order have a mean cosine of +0.85. That is so near to this order that it counts as the same.", "The magnons are from linear spin-wave theory without anisotropy. The long waves' speed in the slowest direction couldn't be settled.", "The remaining notes are on the crystal's structure and ground state.", "The crystal lies 56 meV per atom above another structure of this formula, a measured one (COD 1537319) in space group Cmcm."]}, "run_times": {"this_property": ["r²SCAN+U single point, 18 runs (spin-polarised): from 23 s (12 atoms, 72 k-points) to 85 s (24 atoms, 32 k-points) on 4 vCPUs (Intel Xeon), summing to 14 min.", "UppASD, classical Heisenberg Monte Carlo temperature scan with the model's ground state and spin waves (4 spins and 40 couplings per cell, supercells of some thousands of spins): 47 s on 16 vCPUs (AMD EPYC).", "Together these used 68 vCPU-minutes."]}}